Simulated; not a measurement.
{"formula": "BaLaF5", "space_group": "C2/c", "property": "elastic stiffness", "method": {"name": "r²SCAN, from the stresses under strains of about 1% with the atoms relaxed, at 0 K", "program": "dft", "known_error": "In our tests of r²SCAN on semiconductors and insulators without moments, the bulk modulus was typically 6% from the measured one (167 crystals), and the shear modulus 4%, mostly too high (57)."}, "notes": ["The constants are the independent ones, in Voigt's notation, with x along a and y in the plane of a and b.", "The first three moduli are a polycrystal's, as Hill's means of Reuss's and Voigt's bounds, and they give the sound speeds and the Debye temperature. The hydrostatic bulk modulus is a single crystal's, in the limit of zero pressure. The minimum conductivity is Cahill's estimate of what vibrations alone would carry in the same solid fully disordered, at high temperature, and isn't the crystal's.", "An elastically stable crystal can still have unstable vibrations.", "The remaining notes are on the crystal's structure and ground state.", "The gap of a halide in r²SCAN is typically 25 to 35% too narrow, by our tests."], "caution": "Some of these results are doubtful; see the notes after them.", "values": {"bulk_modulus_GPa": 65.0, "shear_modulus_GPa": 17.1, "young_modulus_GPa": 47.2, "poisson_ratio": 0.38, "elastically_stable": true, "elastic_constants_GPa": {"C11": 113, "C12": 38.2, "C13": 54.3, "C22": 115, "C23": 49.4, "C33": 84.5, "C44": 22.8, "C55": 41.1, "C66": 8.8, "C15": 10.1, "C25": 8.2, "C35": 9.3, "C46": 11.7}, "density_g_per_cm3": 5.33, "hydrostatic_bulk_modulus_GPa": 63.7, "bulk_modulus_bounds_GPa": [63.7, 66.3], "shear_modulus_bounds_GPa": [8.3, 26.0], "universal_anisotropy_index": 11, "bulk_over_shear_modulus": 3.8, "young_moduli_along_x_y_z_GPa": [77.6, 85.7, 48.8], "linear_compressibilities_along_x_y_z_per_TPa": [4.36, 4.59, 6.73], "longitudinal_sound_speed_km_per_s": 4.06, "transverse_sound_speed_km_per_s": 1.79, "mean_sound_speed_km_per_s": 2.02, "debye_temperature_K": 236, "minimum_lattice_thermal_conductivity_W_per_m_K": 0.66}, "structure": {"cell": {"a": 4.532, "b": 16.768, "c": 6.095, "beta": 92.68}, "sites": [["Ba", "4e", 0, 0.1775, 0.25], ["La", "4e", 0, 0.4241, 0.25], ["F", "4e", 0, 0.8734, 0.25], ["F", "8f", 0.0091, 0.3107, 0.0009], ["F", "8f", 0.2341, 0.4604, 0.6021]], "relaxed_in": "r²SCAN", "starting_structure": "a calculated one, made by putting other elements into a structure from the Materials Project or the Crystallography Open Database and relaxing it with the learned potential PET-OMat"}, "ground_state": {"method": "r²SCAN", "program": "dft", "energy_above_hull_meV_per_atom": 30, "magnetic_order": "none"}, "notes_on_the_results": {"notes": ["The crystal is so anisotropic that its polycrystal's shear modulus, and what follows from that, is only a rough guide."]}, "run_times": {"this_property": ["r²SCAN relaxation in a fixed cell for the elastic constants, 4 runs (14 atoms, 80 k-points): from 20 s to 64 s (both of those: 5 steps) on 4 vCPUs, summing to 2.3 min.", "r²SCAN relaxation in a fixed cell for the elastic constants, 2 runs (14 atoms, 80 k-points): 5 s (1 step) and 11 s (6 steps) on 16 vCPUs (AMD EPYC).", "r²SCAN relaxation in a fixed cell for the elastic constants, 3 runs (14 atoms, 80 k-points, 5 steps): 3 to 4 s each on one H100 GPU, summing to 11 s.", "Together these used 13 vCPU-minutes and 11 s of an H100."]}}